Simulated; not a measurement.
{"formula": "Sm3SbO3", "space_group": "C2/m", "property": "elastic stiffness", "method": {"name": "r²SCAN, from the stresses under strains of about 1% with the atoms relaxed, at 0 K", "program": "our DFT code", "known_error": "In our tests of r²SCAN on semiconductors and insulators without moments, the bulk modulus was typically 6% from the measured one (167 crystals), and the shear modulus 4%, mostly too high (57)."}, "notes": ["The constants are the independent ones, in Voigt's notation, with x along a and y in the plane of a and b.", "The first three moduli are a polycrystal's, as Hill's means of Reuss's and Voigt's bounds, and they give the sound speeds and the Debye temperature. The hydrostatic bulk modulus is a single crystal's, in the limit of zero pressure. The minimum conductivity is Cahill's estimate of what vibrations alone would carry in the same solid fully disordered, at high temperature, and isn't the crystal's.", "An elastically stable crystal can still have unstable vibrations.", "With 4f held in the core, any softening from those electrons' order or their response to a strain is left out. In our tests on 19 such crystals of trivalent lanthanides, eight of them elements, the bulk modulus was typically 4% from the measured one.", "The values leave out spin–orbit coupling.", "The remaining notes are on the crystal's structure and ground state.", "Sm is calculated as trivalent, with its 4f electrons held in the core, so their moment and levels are left out. Its PAW file is pslibrary's, regenerated with an added f projector that was set by agreement with VASP.", "Sm's empty 4f level may really lie below the conduction band, and narrow the gap.", "The ground state's values with spin–orbit coupling are our DFT code's without it, plus the changes that VASP finds in r²SCAN, since our DFT code can't add it with our PAW files that hold 4f electrons in the core."], "values": {"bulk_modulus_GPa": 101, "shear_modulus_GPa": 43.9, "young_modulus_GPa": 115, "poisson_ratio": 0.31, "elastically_stable": true, "elastic_constants_GPa": {"C11": 153, "C12": 76.9, "C13": 62.6, "C22": 189, "C23": 75.3, "C33": 144, "C44": 41.2, "C55": 47.4, "C66": 42.0, "C15": 4.3, "C25": 2.5, "C35": -7.3, "C46": 2.0}, "density_g_per_cm3": 7.37, "hydrostatic_bulk_modulus_GPa": 99.4, "bulk_modulus_bounds_GPa": [99.4, 102], "shear_modulus_bounds_GPa": [43.5, 44.2], "universal_anisotropy_index": 0.11, "bulk_over_shear_modulus": 2.29, "young_moduli_along_x_y_z_GPa": [112, 134, 104], "linear_compressibilities_along_x_y_z_per_TPa": [3.76, 2.07, 4.23], "longitudinal_sound_speed_km_per_s": 4.64, "transverse_sound_speed_km_per_s": 2.44, "mean_sound_speed_km_per_s": 2.73, "debye_temperature_K": 299, "minimum_lattice_thermal_conductivity_W_per_m_K": 0.72}, "structure": {"cell": {"a": 13.421, "b": 3.962, "c": 11.985, "beta": 118.65}, "sites": [["Sm", "4i", 0.1196, 0, 0.442], ["Sm", "4i", 0.1287, 0, 0.8987], ["Sm", "4i", 0.3446, 0, 0.7931], ["Sb", "4i", 0.379, 0, 0.3188], ["O", "4i", 0.0638, 0, 0.1991], ["O", "4i", 0.3105, 0, 0.5898], ["O", "4i", 0.3382, 0, 0.9876]], "relaxed_in": "r²SCAN", "starting_structure": "a measured one from the Crystallography Open Database"}, "ground_state": {"method": "r²SCAN", "program": "our DFT code", "energy_above_hull_meV_per_atom": 23, "magnetic_order_without_4f_moments": "none"}, "notes_on_the_results": {"notes": ["The remaining notes are on the crystal's structure and ground state.", "At its size, the gap in r²SCAN is typically 20 to 40% too narrow, by our tests, and can be under half the real one."]}, "run_times": {"this_property": ["Our DFT code, r²SCAN relaxation in a fixed cell for the elastic constants, 9 runs (14 atoms, 225 k-points): from 18 s (3 steps) to 46 s (5 steps) on 16 vCPUs (AMD EPYC), summing to 5.3 min."]}}